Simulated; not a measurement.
{"formula": "Ag8InSn2", "space_group": "C2/m", "property": "Mössbauer parameters", "of": {"nucleus": "119Sn"}, "method": {"name": "r²SCAN", "program": "dft", "known_error": "In our tests its isomer shifts missed 27 measured ones by 0.12 mm/s on average, and its splittings were typically a quarter off, and too large for tin(II)."}, "notes": ["The parameters are for atoms at rest. Velocities are for the γ ray of 23.87 keV. The splitting has the sign of eQVzz, for the excited level's tabulated quadrupole moment Q of −132 mb (Stone, IAEA, INDC(NDS)-0833, 2021).", "The isomer shift is against CaSnO₃ or SnO₂, from the density at the nucleus by a straight line that is fitted to the measured shifts of 27 sites. How well it ranks similar crystals hasn't been tested.", "Spin–orbit coupling is left out, which can move the gradients at and beside In and Sn. In our tests it moved some heavy elements' by next to nothing, and Bi's in Bi₂Se₃ by over half.", "The remaining notes are on the crystal's structure and ground state.", "r²SCAN puts grey tin, the reference for Sn, about 0.1 eV per atom too far below white tin, the metal (against the real difference in Mehl et al., arXiv:2010.07168). So a metal's formation energy can be about 0.1 eV too high for each Sn atom, as our fit to measured intermetallics also finds, with a wide scatter. That changes its energy above the hull only where elemental Sn is a competing phase."], "structure": {"cell": {"a": 7.131, "b": 13.06, "c": 5.214, "beta": 113.8}, "sites": [["Ag", "4g", 0, 0.2226, 0], ["Ag", "4i", 0.4257, 0, 0.2143], ["Ag", "8j", 0.2089, 0.1113, 0.7066], ["In", "2a", 0, 0, 0], ["Sn", "4h", 0, 0.3028, 0.5]], "relaxed_in": "r²SCAN", "starting_structure": "a calculated one from the Alexandria database"}, "values": {"sites": {"Sn": {"isomer_shift_mm_per_s": 2.16, "quadrupole_splitting_mm_per_s": -1.6, "Vzz_1e21_V_per_m2": 19.3, "asymmetry": 0.16, "Vzz_axis": "at 82° to its shortest bond (to Ag)"}}}, "ground_state": {"method": "r²SCAN", "program": "dft", "energy_above_hull_meV_per_atom": 118, "magnetic_order": "none"}, "notes_on_the_results": {"notes": ["By Löwdin's projections, Sn's valence shell holds 1.66 s and 3.16 p electrons, of which the p orbital along the axis of Vzz holds 0.88 electrons, and the two across it 1.14 each on average. These counts move charge from anions to cations, so they compare only between sites with like neighbours, and to about 0.03 electron. In our tests such counts followed large changes of a gradient, but not always those of about 10%. In a few test crystals an s electron was worth about +3.6 mm/s of shift, and a p electron −0.4."]}, "run_times": {"this_property": ["r²SCAN single point with electric field gradients, 2 runs (11 atoms): 12 s (420 k-points) and 17 s (840 k-points) on 16 vCPUs (AMD EPYC).", "r²SCAN single point (11 atoms, 420 k-points): 20 s on 16 vCPUs (Intel Xeon).", "Together these used 13 vCPU-minutes."]}}